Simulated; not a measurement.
{"formula": "Li3GdSb2", "space_group": "P-3m1", "property": "altermagnetism and spin splitting", "method": {"name": "r²SCAN", "program": "dft", "known_error": "Its classing of a given order agreed with a second analysis for all 137 antiferromagnets in our tests, so it is as sure as the calculated order and structure."}, "notes": ["These values belong to the calculated collinear order, which may well not be the real one, and another order would have others.", "The values leave out spin–orbit coupling.", "The remaining notes are on the crystal's structure and ground state.", "With spin–orbit coupling a gap in r²SCAN is usually too narrow, so it needn't be nearer the real one than the gap without.", "r²SCAN can choose the wrong magnetic order, or give one to a crystal that really has none."], "caution": "The crystal's structure or ground state is in some doubt; see the notes after the results.", "structure": {"cell": {"a": 4.551, "c": 7.237}, "sites": [["Li", "1a", 0, 0, 0], ["Li", "2d", "1/3", "2/3", 0.1466], ["Gd", "1b", 0, 0, 0.5], ["Sb", "2d", "1/3", "2/3", 0.7503]], "relaxed_in": "r²SCAN", "starting_structure": "a calculated one, made by putting other elements into a structure from the Materials Project or the Crystallography Open Database and relaxing it with the learned potential PET-OMat"}, "values": {"is_altermagnet": false, "largest_spin_moment_within_a_sphere_μB": 7.07}, "ground_state": {"method": "r²SCAN", "program": "dft", "energy_above_hull_meV_per_atom": 0, "magnetic_order": "antiferromagnetic"}, "notes_on_the_results": {"notes": ["In the calculated order, spins are opposed in 2/3 of the Gd–Gd pairs at 4.55 Å. The real crystal's pattern can be another.", "It isn't an altermagnet, since a translation takes one spin's atoms to the other's, which makes the two spins' bands the same at every k-point. None of the orders that were searched is one.", "The remaining notes are on the crystal's structure and ground state.", "In r²SCAN, a gap as narrow as this crystal's is often half the real one, or less."]}}